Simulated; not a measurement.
{"material": "β-In₀.₂₅Ga₁.₇₅O₃/β-Al₀.₅In₀.₅GaO₃ on β-Ga₂O₃(010)", "family": "junctions of β-Ga₂O₃'s alloys", "design": {"substrate": "beta-Ga2O3", "face": "010", "first": "beta-In0.25Ga1.75O3", "second": "beta-Al0.5In0.5GaO3"}, "junction": "β-In₀.₂₅Ga₁.₇₅O₃/β-Al₀.₅In₀.₅GaO₃ on β-Ga₂O₃(010)", "structure": "β-gallia", "substrate": "β-Ga₂O₃", "face": "(010)", "method": {"program": "dft", "version": "0.2.0 for most permittivities and relaxations of superlattices", "settings": "PAW at 520 eV. Each layer is relaxed in r²SCAN as a strained bulk crystal. Its band edges are those of a dielectric-dependent hybrid, which is PBE0 with its share of exact exchange set once to the inverse of the layer's electronic permittivity in r²SCAN. r²SCAN adds the shifts from a finer k-mesh and from spin–orbit coupling. The potentials at the atoms of an r²SCAN superlattice line up the two layers, whose middles are held while the interfaces relax, and the barriers are the mean of its two interfaces'."}, "check_against_measurements": {"summary": "The barrier for electrons was compared with 10 measured junctions of β-(Al,Ga)₂O₃ on β-Ga₂O₃ (Bhuiyan et al., 2020, 2021 and 2023; Wakabayashi et al., 2018), each a valence offset from photoemission plus measured gaps, with up to 52% Al, which was rounded to eighths. Its mean error was 0.07 eV in a value and 0.12 eV in a change between two junctions, but nine of the ten come from one laboratory and are uncertain by 0.15 to 0.2 eV, and four are on (100), which isn't offered here since its calculated value depends by up to 0.2 eV on where the alloy's cell is cut. The barrier for holes, on which the type of alignment rests, failed its check, and the face's effect, alloys with In or more Al, other substrates and the gaps are unchecked.", "properties": {"barrier for electrons": {"bar": "met", "least_change_taken_as_resolved": "0.2 eV"}}, "failed": {"barrier for holes": "an error in a change of 0.133 eV, against a bar of 0.06 and 0.125 for predicting no change"}}, "warnings": "An alloy is one small ordered cell, the interfaces are undoped, and the atoms don't vibrate. Whether a layer could be grown, or would relax its strain, separate or take another structure, is untested.", "definitions": "The barrier for electrons is the second layer's conduction edge less the first's, and that for holes is the first's valence edge less the second's. Of the four methods, the last is the result, and the only one that the check against measurements speaks of. The substrate only sets the lattice in the plane. Strain is positive under tension, against a lattice that in an alloy is interpolated linearly between calculated ones.", "barriers_from_the_first_layer_into_the_second_eV": {"r²SCAN": {"electrons": 0.105, "holes": -0.33}, "HSE06": {"electrons": 0.058, "holes": -0.342}, "dielectric-dependent hybrid": {"electrons": 0.102, "holes": -0.258}, "that hybrid with spin–orbit coupling": {"electrons": 0.102, "holes": -0.257}}, "calculated_alignment": "staggered (type II)", "layers": [{"material": "β-In₀.₂₅Ga₁.₇₅O₃", "is_an_ordered_model_of_an_alloy": true, "strains_along_the_cell_vectors_in_the_plane_percent": [-0.89, -1.46], "principal_strains_in_the_plane_percent": [-1.8, -0.75], "strain_along_the_growth_percent": 0.91, "mean_bonds_A": {"In–O": 2.131, "Ga–O": 2.003, "Ga–O in tetrahedra": 1.841}, "electronic_permittivity_r2scan": 3.8, "share_of_exact_exchange": 0.263, "orbitals_of_the_edges_r2scan": {"valence": {"O 2p": 0.984, "Ga 3d": 0.012}, "conduction": {"O 2s": 0.313, "O 2p": 0.016, "In 5s": 0.104, "Ga 4s": 0.558, "Ga 4p": 0.008}}, "gap_eV": {"r²SCAN": 2.866, "HSE06": 3.999, "dielectric-dependent hybrid": 4.845, "that hybrid with spin–orbit coupling": 4.846}, "structure_before_relaxing_A": {"symbols": ["O", "O", "O", "O", "O", "O", "O", "O", "O", "O", "O", "O", "In", "Ga", "Ga", "Ga", "Ga", "Ga", "Ga", "Ga"], "cell": [[5.809, 0.0, 0.0], [-2.925066, 11.899769, 0.0], [0.0, 0.0, 3.109887]], "positions": [[0.156354, 1.963462, 0.0], [2.764431, 2.05866, 0.0], [0.04208, 5.902285, 0.0], [2.841854, 5.997484, 0.0], [0.119503, 9.841109, 0.0], [2.72758, 9.936307, 0.0], [4.304387, 0.047599, 1.554943], [1.582036, 3.891225, 1.554943], [4.190113, 3.986423, 1.554943], [-1.306179, 7.913346, 1.554943], [1.301898, 8.008545, 1.554943], [-1.420453, 11.85217, 1.554943], [2.990452, 4.045922, 0.0], [-0.106518, 7.853848, 0.0], [1.356015, 1.903963, 1.554943], [1.527919, 9.995806, 1.554943], [4.354899, 1.070979, 0.0], [-1.470965, 10.82879, 0.0], [-0.008432, 4.878905, 1.554943], [2.892366, 7.020864, 1.554943]]}, "structure_after_relaxing_A": {"symbols": ["O", "O", "O", "O", "O", "O", "O", "O", "O", "O", "O", "O", "In", "Ga", "Ga", "Ga", "Ga", "Ga", "Ga", "Ga"], "cell": [[5.809, 0.0, 0.0], [-2.925066, 11.899769, 0.0], [0.0, 0.0, 3.114015]], "positions": [[0.124388, 1.845906, 0.0], [2.699925, 1.914198, 0.0], [0.081473, 5.960516, -0.0], [2.884806, 6.1848, -0.0], [0.124481, 9.860143, -0.0], [2.716073, 9.915965, 0.0], [4.298058, 0.012219, 1.557008], [1.491757, 3.828511, 1.557008], [4.354042, 3.953221, 1.557008], [-1.255547, 7.968567, 1.557008], [1.29488, 8.059449, 1.557008], [-1.4658, 11.780909, 1.557008], [2.986466, 4.070566, -0.0], [-0.081876, 7.893461, -0.0], [1.287049, 1.800405, 1.557008], [1.520232, 10.016515, 1.557008], [4.311477, 0.996902, 0.0], [-1.484358, 10.798468, 0.0], [0.034155, 4.96661, 1.557008], [2.917659, 7.170362, 1.557008]]}}, {"material": "β-Al₀.₅In₀.₅GaO₃", "is_an_ordered_model_of_an_alloy": true, "strains_along_the_cell_vectors_in_the_plane_percent": [-0.99, -2.02], "principal_strains_in_the_plane_percent": [-2.65, -0.72], "strain_along_the_growth_percent": 1.16, "mean_bonds_A": {"In–O": 2.128, "Al–O": 1.963, "Ga–O in tetrahedra": 1.84}, "electronic_permittivity_r2scan": 3.62, "share_of_exact_exchange": 0.276, "orbitals_of_the_edges_r2scan": {"valence": {"O 2p": 0.985, "Ga 3d": 0.01}, "conduction": {"O 2s": 0.281, "O 2p": 0.092, "In 5s": 0.213, "In 5p": 0.013, "Al 3s": 0.073, "Ga 4s": 0.316, "Ga 4p": 0.01}}, "gap_eV": {"r²SCAN": 2.641, "HSE06": 3.714, "dielectric-dependent hybrid": 4.69, "that hybrid with spin–orbit coupling": 4.691}, "structure_before_relaxing_A": {"symbols": ["O", "O", "O", "O", "O", "O", "O", "O", "O", "O", "O", "O", "In", "In", "Al", "Al", "Ga", "Ga", "Ga", "Ga"], "cell": [[5.809, 0.0, 0.0], [-2.925066, 11.899769, 0.0], [0.0, 0.0, 3.131851]], "positions": [[0.156354, 1.963462, 0.0], [2.764431, 2.05866, 0.0], [0.04208, 5.902285, 0.0], [2.841854, 5.997484, 0.0], [0.119503, 9.841109, 0.0], [2.72758, 9.936307, 0.0], [4.304387, 0.047599, 1.565926], [1.582036, 3.891225, 1.565926], [4.190113, 3.986423, 1.565926], [-1.306179, 7.913346, 1.565926], [1.301898, 8.008545, 1.565926], [-1.420453, 11.85217, 1.565926], [2.990452, 4.045922, 0.0], [-0.106518, 7.853848, 0.0], [1.356015, 1.903963, 1.565926], [1.527919, 9.995806, 1.565926], [4.354899, 1.070979, 0.0], [-1.470965, 10.82879, 0.0], [-0.008432, 4.878905, 1.565926], [2.892366, 7.020864, 1.565926]]}, "structure_after_relaxing_A": {"symbols": ["O", "O", "O", "O", "O", "O", "O", "O", "O", "O", "O", "O", "In", "In", "Al", "Al", "Ga", "Ga", "Ga", "Ga"], "cell": [[5.809, 0.0, 0.0], [-2.925066, 11.899769, 0.0], [0.0, 0.0, 3.135835]], "positions": [[0.190585, 1.823605, 0.0], [2.680949, 1.862334, 0.0], [0.062675, 5.76862, 0.0], [2.821259, 6.131149, 0.0], [0.202985, 10.037435, 0.0], [2.693349, 10.076164, 0.0], [4.340293, 0.046621, 1.567917], [1.477548, 3.692052, 1.567917], [4.28986, 3.853941, 1.567917], [-1.405926, 8.045828, 1.567917], [1.406386, 8.207717, 1.567917], [-1.456359, 11.853148, 1.567917], [2.943227, 3.998786, 0.0], [-0.059293, 7.900984, 0.0], [1.302342, 1.763107, 1.567917], [1.581592, 10.136662, 1.567917], [4.345082, 1.014422, 0.0], [-1.461148, 10.885347, 0.0], [0.007093, 4.787312, 1.567917], [2.876841, 7.112457, 1.567917]]}}], "superlattice": {"thicknesses_A": {"β-Al₀.₅In₀.₅GaO₃": 11.0, "β-In₀.₂₅Ga₁.₇₅O₃": 10.9}, "atoms_held": [2, 5, 9, 12, 16, 19, 22, 25, 29, 32, 36, 39, 44, 47, 50, 53, 58, 61, 64, 67, 71, 74, 78, 81, 85, 88, 93, 96, 100, 103, 107, 110, 113, 116, 121, 124, 127, 130, 135, 138], "structure_before_relaxing_A": {"symbols": ["O", "O", "O", "O", "O", "O", "O", "O", "O", "O", "O", "O", "O", "O", "O", "O", "O", "O", "O", "O", "O", "O", "O", "O", "O", "O", "O", "O", "O", "O", "O", "O", "O", "O", "O", "O", "O", "O", "O", "O", "O", "O", "In", "In", "In", "In", "In", "In", "In", "Al", "Al", "Al", "Al", "Al", "Al", "Al", "Ga", "Ga", "Ga", "Ga", "Ga", "Ga", "Ga", "Ga", "Ga", "Ga", "Ga", "Ga", "Ga", "Ga", "O", "O", "O", "O", "O", "O", "O", "O", "O", "O", "O", "O", "O", "O", "O", "O", "O", "O", "O", "O", "O", "O", "O", "O", "O", "O", "O", "O", "O", "O", "O", "O", "O", "O", "O", "O", "O", "O", "O", "O", "O", "O", "In", "In", "In", "Ga", "Ga", "Ga", "Ga", "Ga", "Ga", "Ga", "Ga", "Ga", "Ga", "Ga", "Ga", "Ga", "Ga", "Ga", "Ga", "Ga", "Ga", "Ga", "Ga", "Ga", "Ga", "Ga", "Ga", "Ga"], "cell": [[5.809, 0.0, 0.0], [-2.925066, 11.899769, 0.0], [0.0, 0.0, 21.874475]], "positions": [[0.190585, 1.823605, 0.0], [0.190585, 1.823605, 3.135835], [0.190585, 1.823605, 6.27167], [0.190585, 1.823605, 9.407505], [2.680949, 1.862334, 3.135835], [2.680949, 1.862334, 6.27167], [2.680949, 1.862334, 9.407505], [0.062675, 5.76862, 0.0], [0.062675, 5.76862, 3.135835], [0.062675, 5.76862, 6.27167], [0.062675, 5.76862, 9.407505], [2.821259, 6.131149, 3.135835], [2.821259, 6.131149, 6.27167], [2.821259, 6.131149, 9.407505], [0.202985, 10.037435, 0.0], [0.202985, 10.037435, 3.135835], [0.202985, 10.037435, 6.27167], [0.202985, 10.037435, 9.407505], [2.693349, 10.076164, 3.135835], [2.693349, 10.076164, 6.27167], [2.693349, 10.076164, 9.407505], [4.340293, 0.046621, 1.567917], [4.340293, 0.046621, 4.703752], [4.340293, 0.046621, 7.839587], [1.477548, 3.692052, 1.567917], [1.477548, 3.692052, 4.703752], [1.477548, 3.692052, 7.839587], [1.477548, 3.692052, 10.975422], [4.28986, 3.853941, 1.567917], [4.28986, 3.853941, 4.703752], [4.28986, 3.853941, 7.839587], [-1.405926, 8.045828, 1.567917], [-1.405926, 8.045828, 4.703752], [-1.405926, 8.045828, 7.839587], [-1.405926, 8.045828, 10.975422], [1.406386, 8.207717, 1.567917], [1.406386, 8.207717, 4.703752], [1.406386, 8.207717, 7.839587], [-1.456359, 11.853148, 1.567917], [-1.456359, 11.853148, 4.703752], [-1.456359, 11.853148, 7.839587], [-1.456359, 11.853148, 10.975422], [2.943227, 3.998786, 0.0], [2.943227, 3.998786, 3.135835], [2.943227, 3.998786, 6.27167], [2.943227, 3.998786, 9.407505], [-0.059293, 7.900984, 3.135835], [-0.059293, 7.900984, 6.27167], [-0.059293, 7.900984, 9.407505], [1.302342, 1.763107, 1.567917], [1.302342, 1.763107, 4.703752], [1.302342, 1.763107, 7.839587], [1.581592, 10.136662, 1.567917], [1.581592, 10.136662, 4.703752], [1.581592, 10.136662, 7.839587], [1.581592, 10.136662, 10.975422], [4.345082, 1.014422, 0.0], [4.345082, 1.014422, 3.135835], [4.345082, 1.014422, 6.27167], [4.345082, 1.014422, 9.407505], [-1.461148, 10.885347, 3.135835], [-1.461148, 10.885347, 6.27167], [-1.461148, 10.885347, 9.407505], [0.007093, 4.787312, 1.567917], [0.007093, 4.787312, 4.703752], [0.007093, 4.787312, 7.839587], [2.876841, 7.112457, 1.567917], [2.876841, 7.112457, 4.703752], [2.876841, 7.112457, 7.839587], [2.876841, 7.112457, 10.975422], [0.124388, 1.845906, 12.53243], [0.124388, 1.845906, 15.646445], [0.124388, 1.845906, 18.76046], [2.699925, 1.914198, 12.53243], [2.699925, 1.914198, 15.646445], [2.699925, 1.914198, 18.76046], [2.699925, 1.914198, -0.0], [0.081473, 5.960516, 12.53243], [0.081473, 5.960516, 15.646445], [0.081473, 5.960516, 18.76046], [2.884806, 6.1848, 12.53243], [2.884806, 6.1848, 15.646445], [2.884806, 6.1848, 18.76046], [2.884806, 6.1848, -0.0], [0.124481, 9.860143, 12.53243], [0.124481, 9.860143, 15.646445], [0.124481, 9.860143, 18.76046], [2.716073, 9.915965, 12.53243], [2.716073, 9.915965, 15.646445], [2.716073, 9.915965, 18.76046], [2.716073, 9.915965, -0.0], [4.298058, 0.012219, 10.975423], [4.298058, 0.012219, 14.089438], [4.298058, 0.012219, 17.203453], [4.298058, 0.012219, 20.317468], [1.491757, 3.828511, 14.089438], [1.491757, 3.828511, 17.203453], [1.491757, 3.828511, 20.317468], [4.354042, 3.953221, 10.975423], [4.354042, 3.953221, 14.089438], [4.354042, 3.953221, 17.203453], [4.354042, 3.953221, 20.317468], [-1.255547, 7.968567, 14.089438], [-1.255547, 7.968567, 17.203453], [-1.255547, 7.968567, 20.317468], [1.29488, 8.059449, 10.975423], [1.29488, 8.059449, 14.089438], [1.29488, 8.059449, 17.203453], [1.29488, 8.059449, 20.317468], [-1.4658, 11.780909, 14.089438], [-1.4658, 11.780909, 17.203453], [-1.4658, 11.780909, 20.317468], [2.986466, 4.070566, 12.53243], [2.986466, 4.070566, 15.646445], [2.986466, 4.070566, 18.76046], [-0.081876, 7.893461, 12.53243], [-0.081876, 7.893461, 15.646445], [-0.081876, 7.893461, 18.76046], [-0.081876, 7.893461, -0.0], [1.287049, 1.800405, 10.975423], [1.287049, 1.800405, 14.089438], [1.287049, 1.800405, 17.203453], [1.287049, 1.800405, 20.317468], [1.520232, 10.016515, 14.089438], [1.520232, 10.016515, 17.203453], [1.520232, 10.016515, 20.317468], [4.311477, 0.996902, 12.53243], [4.311477, 0.996902, 15.646445], [4.311477, 0.996902, 18.76046], [-1.484358, 10.798468, 12.53243], [-1.484358, 10.798468, 15.646445], [-1.484358, 10.798468, 18.76046], [-1.484358, 10.798468, -0.0], [0.034155, 4.96661, 10.975423], [0.034155, 4.96661, 14.089438], [0.034155, 4.96661, 17.203453], [0.034155, 4.96661, 20.317468], [2.917659, 7.170362, 14.089438], [2.917659, 7.170362, 17.203453], [2.917659, 7.170362, 20.317468]]}, "structure_after_relaxing_A": {"symbols": ["O", "O", "O", "O", "O", "O", "O", "O", "O", "O", "O", "O", "O", "O", "O", "O", "O", "O", "O", "O", "O", "O", "O", "O", "O", "O", "O", "O", "O", "O", "O", "O", "O", "O", "O", "O", "O", "O", "O", "O", "O", "O", "In", "In", "In", "In", "In", "In", "In", "Al", "Al", "Al", "Al", "Al", "Al", "Al", "Ga", "Ga", "Ga", "Ga", "Ga", "Ga", "Ga", "Ga", "Ga", "Ga", "Ga", "Ga", "Ga", "Ga", "O", "O", "O", "O", "O", "O", "O", "O", "O", "O", "O", "O", "O", "O", "O", "O", "O", "O", "O", "O", "O", "O", "O", "O", "O", "O", "O", "O", "O", "O", "O", "O", "O", "O", "O", "O", "O", "O", "O", "O", "O", "O", "In", "In", "In", "Ga", "Ga", "Ga", "Ga", "Ga", "Ga", "Ga", "Ga", "Ga", "Ga", "Ga", "Ga", "Ga", "Ga", "Ga", "Ga", "Ga", "Ga", "Ga", "Ga", "Ga", "Ga", "Ga", "Ga", "Ga"], "cell": [[5.809, 0.0, 0.0], [-2.925066, 11.899769, 0.0], [0.0, 0.0, 21.874475]], "positions": [[0.158056, 1.832062, 0.085961], [0.190001, 1.814211, 3.145191], [0.190585, 1.823605, 6.27167], [0.150434, 1.831456, 9.335738], [2.684945, 1.880887, 3.125849], [2.680949, 1.862334, 6.27167], [2.688817, 1.887391, 9.356173], [0.08511, 5.949749, 0.033017], [0.098802, 5.783441, 3.157951], [0.062675, 5.76862, 6.27167], [0.089981, 5.787474, 9.380652], [2.868864, 6.180431, 3.103612], [2.821259, 6.131149, 6.27167], [2.869487, 6.185847, 9.43863], [0.145606, 9.901407, 0.054761], [0.194785, 10.020162, 3.13425], [0.202985, 10.037435, 6.27167], [0.191582, 10.015063, 9.4141], [2.694727, 10.039897, 3.137184], [2.693349, 10.076164, 6.27167], [2.681802, 10.026027, 9.401831], [4.317505, 0.002186, 1.583942], [4.340293, 0.046621, 4.703752], [4.330503, 0.021758, 7.829301], [1.478443, 3.734516, 1.568247], [1.477548, 3.692052, 4.703752], [1.485421, 3.701198, 7.839506], [1.491719, 3.78992, 10.97936], [4.32026, 3.919882, 1.575318], [4.28986, 3.853941, 4.703752], [4.285566, 3.871229, 7.83927], [-1.315944, 7.998199, 1.412713], [-1.405926, 8.045828, 4.703752], [-1.402569, 8.061785, 7.855157], [-1.326014, 8.006076, 11.134452], [1.360554, 8.164719, 1.491777], [1.406386, 8.207717, 4.703752], [1.391294, 8.199754, 7.849582], [-1.451865, 11.852526, 1.576263], [-1.456359, 11.853148, 4.703752], [-1.458887, 11.847844, 7.842155], [-1.454309, 11.802266, 10.967184], [2.976436, 4.03159, 0.003464], [2.948741, 4.039238, 3.128009], [2.943227, 3.998786, 6.27167], [2.95516, 4.042606, 9.414609], [-0.078928, 7.888756, 3.096689], [-0.059293, 7.900984, 6.27167], [-0.084156, 7.88579, 9.455879], [1.317465, 1.78364, 1.60329], [1.302342, 1.763107, 4.703752], [1.31444, 1.769783, 7.820012], [1.540484, 10.08094, 1.596642], [1.581592, 10.136662, 4.703752], [1.571282, 10.110938, 7.823216], [1.531059, 10.080075, 10.943071], [4.330102, 1.00146, 0.04297], [4.340645, 1.013231, 3.13335], [4.345082, 1.014422, 6.27167], [4.321311, 0.99372, 9.38795], [-1.47046, 10.879581, 3.13967], [-1.461148, 10.885347, 6.27167], [-1.480809, 10.853681, 9.389596], [0.030058, 4.875813, 1.547512], [0.007093, 4.787312, 4.703752], [0.011132, 4.787623, 7.834446], [2.898136, 7.153383, 1.513483], [2.876841, 7.112457, 4.703752], [2.876597, 7.124671, 7.843572], [2.892042, 7.153993, 11.027919], [0.120772, 1.850797, 12.517784], [0.124388, 1.845906, 15.646445], [0.128387, 1.841493, 18.773084], [2.698849, 1.894794, 12.53984], [2.699925, 1.914198, 15.646445], [2.699867, 1.912795, 18.767028], [2.694652, 1.891832, 0.06683], [0.07331, 5.95769, 12.51133], [0.081473, 5.960516, 15.646445], [0.08579, 5.963694, 18.767638], [2.851291, 6.142053, 12.559127], [2.884806, 6.1848, 15.646445], [2.881467, 6.17825, 18.756995], [2.854503, 6.142514, -0.020404], [0.144158, 9.89899, 12.490784], [0.124481, 9.860143, 15.646445], [0.12705, 9.86569, 18.771424], [2.680643, 10.00003, 12.468762], [2.716073, 9.915965, 15.646445], [2.713592, 9.930178, 18.778637], [2.694179, 10.009858, 0.079003], [4.320655, 0.011665, 10.958014], [4.297377, 0.021988, 14.090053], [4.298058, 0.012219, 17.203453], [4.304528, 0.040816, 20.337705], [1.488004, 3.823663, 14.093041], [1.491757, 3.828511, 17.203453], [1.483828, 3.814259, 20.326812], [4.327495, 3.905393, 10.968684], [4.359451, 3.958632, 14.093506], [4.354042, 3.953221, 17.203453], [4.357029, 3.950526, 20.326637], [-1.259785, 7.976381, 14.105946], [-1.255547, 7.968567, 17.203453], [-1.253131, 7.965756, 20.303588], [1.353612, 8.162402, 11.055329], [1.304335, 8.073304, 14.082038], [1.29488, 8.059449, 17.203453], [1.311003, 8.080153, 20.335337], [-1.473088, 11.77219, 14.085532], [-1.4658, 11.780909, 17.203453], [-1.462259, 11.782029, 20.334679], [2.984726, 4.03038, 12.543348], [2.986466, 4.070566, 15.646445], [2.98596, 4.058757, 18.765561], [-0.064144, 7.924462, 12.580025], [-0.081876, 7.893461, 15.646445], [-0.07921, 7.905467, 18.753401], [-0.06049, 7.922997, -0.040747], [1.268098, 1.786669, 10.937041], [1.283304, 1.788923, 14.080554], [1.287049, 1.800405, 17.203453], [1.268816, 1.790701, 20.354861], [1.536152, 10.038913, 14.065047], [1.520232, 10.016515, 17.203453], [1.541971, 10.049809, 20.360764], [4.31404, 0.98424, 12.51631], [4.311477, 0.996902, 15.646445], [4.311337, 0.997274, 18.765463], [-1.483025, 10.805598, 12.512457], [-1.484358, 10.798468, 15.646445], [-1.481265, 10.808404, 18.771092], [-1.47315, 10.830422, 0.044412], [0.018022, 4.893152, 10.993812], [0.039439, 4.970095, 14.083117], [0.034155, 4.96661, 17.203453], [0.035036, 4.971695, 20.32978], [2.920736, 7.160269, 14.092811], [2.917659, 7.170362, 17.203453], [2.922333, 7.157309, 20.3139]]}}, "run_times": ["r²SCAN relaxation of a strained layer in the DFT code, 2 runs (20 atoms): 29 to 55 s each on 16 vCPUs (AMD EPYC).", "r²SCAN bands and permittivity of a strained layer in the DFT code, 2 runs (20 atoms): 294 to 321 s each on 16 vCPUs (AMD EPYC).", "r²SCAN, HSE06, dielectric-dependent hybrid and spin–orbit levels of a strained layer in the DFT code, 2 runs (20 atoms): 62 to 89 s each on 16 vCPUs (AMD EPYC).", "r²SCAN relaxation of the superlattice (140 atoms): 132 s on 16 vCPUs (AMD EPYC)."]}